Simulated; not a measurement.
{"formula": "MgPdIr2O6", "space_group": "Cmmm", "property": "optical response and colour of a metal", "method": {"name": "r²SCAN", "program": "dft", "known_error": "In our tests on 21 metals, its reflectance near 633 nm missed the measured one by 4 percentage points in the median, but by 19 to 28 in copper, TiN and AuAl₂, and in an earlier test by 38 in VN."}, "notes": ["The spectrum is that of independent particles, without local fields or spin–orbit coupling. The free electrons' damping isn't calculated, but taken as 0.1 eV. The transitions between bands are smeared by 0.1 eV, and their lifetimes, which would smooth peaks and dips, are left out.", "A reflectance is a flat surface's at normal incidence, and the colour is that of its mirror reflection in daylight. They and ε are means over polarisations. The film is free-standing and has that mean ε, and the sunlight is AM1.5G. The sphere is far smaller than the wavelength, and a value for a range is a mean over photon energy.", "These are the figures of the magnetic order that is given, and can change much with that order. The plasma energy and colour can be far off if the moments are false.", "The lowest plasmon is taken as the first energy at which ε₁ rises through zero with an ε₂ under 2, or under 5 if that zero is sharp. The strongest peak of energy loss can lie far higher. Over 8 eV ε₁ often grazes zero, so the plasmon can be many eV wide, and another zero could have counted. Its energy hasn't been tested against measurement.", "The remaining notes are on the crystal's structure and ground state.", "Without a U, r²SCAN can turn an insulating oxide or halide with moments into a metal.", "The magnetic orders were compared without spin–orbit coupling, which is strong on Ir, and can change which is lowest.", "r²SCAN can give a metal moments that are too large, or that the real one lacks, and can choose the wrong order."], "caution": "The crystal's structure or ground state is in some doubt; see the notes after the results.", "values": {"unscreened_plasma_energy_of_free_electrons_eV": 1.86, "least_unscreened_plasma_energy_over_polarisations_eV": 1.3, "polarisation_of_plasmon_and_onset": "along c", "lowest_plasmon_eV": 10.8, "interband_onset_eV": null, "reflectance_percent": {"450 nm": 29, "550 nm": 22, "633 nm": 21, "650 nm": 21}, "permittivity_at_633_nm": {"ε1": 5.7, "ε2": 3.0}, "interband_ε2": {"0.5 eV": 15, "0.75 eV": 7.8, "1 eV": 4.0, "1.25 eV": 2.5, "1.5 eV": 3.2, "2 eV": 2.7, "3 eV": 6.6, "5 eV": 5.2}, "colour_CIELAB": {"L*": 55, "a*": -2, "b*": -11, "C*": 11}, "sunlight_absorbed_by_an_opaque_piece_percent": 73, "daylight_through_a_10_nm_film_percent": 71, "width_of_hyperbolic_range_eV": 0.07, "absorption_of_a_small_sphere_in_water_um2_per_um3": {"400 to 700 nm": 7.7, "700 to 1350 nm": 8.9}, "mean_interband_ε2_from_800_to_2500_nm": 5.8}, "structure": {"cell": {"a": 7.082, "b": 9.921, "c": 3.177}, "sites": [["Mg", "2a", 0, 0, 0], ["Pd", "2b", 0.5, 0, 0], ["Ir", "4f", 0.25, 0.25, 0.5], ["O", "4j", 0, 0.1515, 0.5], ["O", "8p", 0.2057, 0.3674, 0]], "relaxed_in": "r²SCAN", "starting_structure": "a calculated one from the Open Quantum Materials Database"}, "ground_state": {"method": "r²SCAN", "program": "dft", "energy_above_hull_meV_per_atom": 91, "magnetic_order": "ferromagnetic"}, "notes_on_the_results": {"notes": ["The free electrons' plasma energy is 1.86 eV (1.9 along a, 1.3 along b and 2.2 along c). The plasmon is given for light polarised along c, where the crystal conducts best. That polarisation's ε₁ first rises through zero at 1.06 eV, but with an ε₂ of 5.1 that is too damped to count as a plasmon. The lowest zero that is sharp, or has little loss, is the plasmon at 10.80 eV.", "Up to 8 eV, the mean ε₂ of the transitions between bands has local peaks of 6.6 at 3.0 eV, 6.5 at 4.6 eV and 6.4 at 6.2 eV. For light polarised along c, the ε₂ of the transitions between bands is already over 1 at 0.3 eV, the lowest energy that is looked at, so no onset is given. A clear window, in which it stays under 1 just above the plasmon, is looked for only where the plasmon lies under 5 eV.", "At 633 nm, depending on the polarisation, it reflects 18% along a, 24% along b and 21% along c, a contrast of 6 points.", "Between 0.5 and 5 eV, a small sphere of it in water absorbs with its most prominent peak at 1.02 eV, where its cross-section for each volume is 17 μm² per μm³ and ε is −2.6 + 3.4i for the polarisation that absorbs most. By 5 eV that cross-section has risen further, to 42. The sphere's plasmon needs ε₁ near −3.5 and a small ε₂.", "From 0.86 eV to 0.93 eV the crystal is hyperbolic: ε₁ is negative for one polarisation and positive for another, and in both larger in size than ε₂. The loss matters least at 0.88 eV, where ε is −6.1 + 5.9i along a, 4.8 + 4.4i along b and −3.4 + 6.2i along c. Its lower end is set by the positive ε₁, and just beyond it ε is 4.5 + 4.6i along b. Its upper end is set by the negative ε₁, and just beyond it ε is −4.5 + 4.6i along a.", "The remaining notes are on the crystal's structure and ground state.", "Spin–orbit coupling takes the ground state's density of states at the Fermi level from 0.41 to 0.57 per eV per atom. So large a change may come from a sharp peak, and is then unreliable.", "Spin–orbit coupling takes the ground state's largest spin moment from 0.42 to 0.29 μB."]}, "run_times": {"this_property": ["r²SCAN single point with independent-particle optics (10 atoms, 768 k-points, 192-point k-mesh for the optics, 103 bands, k·p interpolation between the k-points, spin-polarised): 35 s on 16 vCPUs (AMD EPYC)."]}}